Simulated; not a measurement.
{"title": "On SrF₂(111), one Sr atom takes 2 CF₃COO in exchange for the surface's halide", "sort": "ligand exchange", "process": "A model of a step in thermal atomic layer etching. Materials and reagents are varied systematically, so this pair needn't be a known or workable etch.", "surface": "SrF₂(111). The reacting atom is one of the top Sr atoms, chosen for its low coordination. It starts with 7 F as neighbours, of which no F is terminal.", "notation": "Each energy is that of its equation's right side less the left, so it's negative where energy is released. What isn't in square brackets is a gas.", "series": [{"series": "On fluorides and fluorinated surfaces, a metal atom takes 2 CF₃COO in exchange for the surface's halide", "what_changes": "the surface", "here": "SrF₂(111)"}, {"series": "On the (111) face of a fluorite difluoride, a metal atom takes 2 CF₃COO in exchange for the surface's halide", "what_changes": "the compound", "here": "SrF₂"}, {"series": "On SrF₂(111), one Sr atom takes 2 of an anionic ligand in exchange for the surface's halide", "what_changes": "the ligand", "here": "CF₃COO"}, {"series": "On SrF₂(111), one Sr atom takes one CF₃COO after another", "what_changes": "their number", "here": 2}, {"series": "On fluorides and fluorinated surfaces, a metal atom takes as many CF₃COO as its valence", "what_changes": "the surface", "here": "SrF₂(111)"}], "method": {"slab": "The slab was cut from the crystal, at r²SCAN+rVV10's lattice, as a stoichiometric and nonpolar one whose ending the learned potential PET-MAD chose. Both its sides were relaxed in r²SCAN+rVV10 before its lowest atoms were held. For this record DFT relaxed all but the 18 held atoms of the slab's 81 (Sr₂₇F₅₄), in a periodic cell of 12.23 by 12.23 Å at 60° (1.29 nm²) that is 27.5 Å high.", "dft": "Plane-wave PAW DFT in our DFT code, with a cutoff of 570 eV (around which the plane waves fade out), the Γ point alone, Gaussian smearing of 0.02 eV and a dipole correction. Each gas is one molecule in a box, at the same cutoff. Structures were converged on r²SCAN+rVV10's own forces, to 0.03 eV/Å unless a doubt says otherwise, by our optimiser, in which a learned potential only chooses the next point. Each energy is then a single point with a search for lower electronic states, magnetic ones included. The values in HSE06-D3(BJ), rev-vdW-DF2, RPBE and ωB97M-V are such single points on r²SCAN+rVV10's structures, and not those methods' own minima or saddles. RPBE has no dispersion term, so can put a state that dispersion binds, as it does a large adsorbed molecule, far too high.", "search": "Each changed surface was searched with the potential PET-MAD-S 1.6, learned from r²SCAN without spin, with D3(BJ) added, in 144 to 480 relaxations from random starts, short hot dynamics, ligands placed anew and hops of anions. Only forms in which every ligand is whole and bonded to the reacting atom, and no other metal atom has moved by over 1.6 Å, were counted. Those counts include a deeper search, from new starts and with more moves of anions, for the surface with 2 CF₃COO on its Sr atom and 2 F fewer and the surface without its Sr atom and 2 F. The vacancy was also searched without the limit on moves, which gained 0.1 eV at most. Molecules' shapes and spins were searched with the learned potential OrbMol-v2. DFT relaxed the lowest one or few of each, and its own lowest is given. A lower form may exist.", "crystal": "The bulk crystal is SrF₂ in the space group Fm-3m, relaxed in r²SCAN+rVV10, with a 6×6×6 mesh of k-points."}, "known_errors": ["This sort missed our check against the temperatures at which chlorosilanes and TiCl₄ begin to etch fluoride powders, which tests only an order. Over 17 cases, the energy of an atom's whole removal from one flat face in r²SCAN+rVV10 put 28 of 38 like pairs (74%) in the measured order, where the mark was 75% and chance gives 50%. Those cases rest on seven slabs, and no other ligand or sort of surface was tested.", "A search with twice the effort and another seed led DFT to a form of one of the changed surfaces over 0.1 eV lower in 11 of 46 repeated cases (by up to 1.33 eV). Those repeats were made without any deeper search. On halides, slabs with 1.5 to 2.1 times the atoms changed 12 cases' energies by 0.076 eV on average (2.1% of their mean size), and by at most 0.22. VASP, on the same structures and where it found the same total moments, changed 26 cases' energies by 0.035 eV on average (1.3% of their mean size), and by at most 0.18. A finer k-mesh changed 24 cases' energies by 0.007 eV on average (0.2% of their mean size), and by at most 0.08.", "With two or more ligands on the atom, one search alone can miss a far lower form. ", "Molecules and crystals passed our check of the changes between like cases, against measured or tabulated enthalpies, which include the vibrations that these energies lack. r²SCAN+rVV10's mean errors, with their shares of the enthalpies' mean size, were 0.17 eV (5%) for 19 sublimations of halides, 0.10 eV (9%) for 13 gaseous dimers and adducts, 0.31 eV (33%) for 9 gas reactions that each exchange two to four F for Cl (half of it from InF₃ alone) and 0.33 eV (35%) for 4 reactions that form gaseous acetylacetonates. In the first two groups its values mostly lie above the enthalpies. On r²SCAN+rVV10's structures the four shares were 4, 8, 50 and 52% in HSE06-D3(BJ); 11, 10, 39 and 46% in rev-vdW-DF2; 43, 42, 41 and 53% in RPBE; 4, 5, 35 and 24% in ωB97M-V.", "Energies are electronic ones, extrapolated to no smearing, with no zero-point, thermal or entropy terms and no spin–orbit coupling. They hold for this slab and coverage, and the slab's size wasn't varied for this case.", "These are differences between minima. No barrier was calculated, nor any decomposition of the ligands, and each gas is the one written molecule, though some would condense or form larger ones."], "values": [{"quantity": "energy to take up the last ligand from its acid", "definition": "[the surface with 1 CF₃COO on its Sr atom and 1 F fewer] + CF₃COOH → [the surface with 2 CF₃COO on its Sr atom and 2 F fewer] + HF", "eV": {"r²SCAN+rVV10": -0.18, "HSE06-D3(BJ)": -0.18, "rev-vdW-DF2": -0.08, "RPBE": 0.45, "ωB97M-V": -0.2}, "agreement": "The 4 methods with dispersion agree on the sign, and span 0.12 eV, or 67% of r²SCAN+rVV10's value. RPBE, without dispersion, has the opposite sign to r²SCAN+rVV10."}, {"quantity": "energy for the atom to leave with its ligands", "definition": "[the surface with 2 CF₃COO on its Sr atom and 2 F fewer] → [the surface without its Sr atom and 2 F] + Sr(CF₃COO)₂", "eV": {"r²SCAN+rVV10": 6.01, "HSE06-D3(BJ)": 5.89, "rev-vdW-DF2": 5.4, "RPBE": 3.46, "ωB97M-V": 6.05}, "agreement": "The 4 methods with dispersion agree on the sign, and span 0.65 eV, or 11% of r²SCAN+rVV10's value. RPBE, without dispersion, has the same sign as r²SCAN+rVV10."}, {"quantity": "energy for the atom to leave as its plain halide", "definition": "[the starting surface] → [the surface without its Sr atom and 2 F] + SrF₂", "eV": {"r²SCAN+rVV10": 6.8, "HSE06-D3(BJ)": 6.65, "rev-vdW-DF2": 6.22, "RPBE": 5.05, "ωB97M-V": 6.88}, "agreement": "The 4 methods with dispersion agree on the sign, and span 0.66 eV, or 10% of r²SCAN+rVV10's value. RPBE, without dispersion, has the same sign as r²SCAN+rVV10."}, {"quantity": "energy of the whole removal from this site", "definition": "[the starting surface] + 2 CF₃COOH → [the surface without its Sr atom and 2 F] + Sr(CF₃COO)₂ + 2 HF", "eV": {"r²SCAN+rVV10": 5.68, "HSE06-D3(BJ)": 5.51, "rev-vdW-DF2": 5.26, "RPBE": 4.24, "ωB97M-V": 5.7}, "agreement": "The 4 methods with dispersion agree on the sign, and span 0.44 eV, or 8% of r²SCAN+rVV10's value. RPBE, without dispersion, has the same sign as r²SCAN+rVV10."}, {"quantity": "energy of the whole removal from the bulk crystal", "definition": "[one Sr atom's share of the bulk crystal] + 2 CF₃COOH → Sr(CF₃COO)₂ + 2 HF", "eV": {"r²SCAN+rVV10": 3.52, "HSE06-D3(BJ)": 3.44, "rev-vdW-DF2": 3.24, "RPBE": 2.48, "ωB97M-V": 3.46}, "agreement": "The 4 methods with dispersion agree on the sign, and span 0.28 eV, or 8% of r²SCAN+rVV10's value. RPBE, without dispersion, has the same sign as r²SCAN+rVV10."}], "states": {"about": "All of these are r²SCAN+rVV10's, unless a key names another method. An atom's number is its place in the cell, and a bonded neighbour is any atom within about 1.3 times the sum of the covalent radii. A slab's gap and edges are those of the whole thin slab at its k-points, surface states and underside included, so they aren't the material's own. Where a molecule has no bound empty level, its LUMO is a state of its box. The dipole is the whole cell's, and is positive where its positive end is on top. Numbers differ from state to state. Positions are those of the reacting atom, its ligands and their bonded neighbours, or of the atoms around a vacancy, with the vacuum along +z.", "each": [{"state": "the starting surface", "formula": "Sr₂₇F₅₄", "bonded_neighbours_Å": {"Sr21": "F45 2.47, F70 2.49, F71 2.49, F65 2.49, F43 2.50, F63 2.50, F44 2.50"}, "bonds_that_tie_it_to_the_surface_Å": {"Sr21": [2.47, 2.49, 2.49, 2.49, 2.5, 2.5, 2.5]}, "bader_charges_e": {"Sr21": 1.72}, "gap_eV": {"r²SCAN+rVV10": 7.2, "HSE06-D3(BJ)": 8.32}, "band_edges_from_the_vacuum_eV": {"r²SCAN+rVV10": {"highest_filled": -8.15, "lowest_empty": -0.95}, "HSE06-D3(BJ)": {"highest_filled": -9.22, "lowest_empty": -0.9}}, "dipole_e_Å": 0.0, "positions_Å": "Sr21 10.19 3.53 13.45; F43 10.19 1.17 12.61; F44 12.23 4.70 12.61; F45 10.19 3.53 10.98; F63 8.15 4.70 12.61; F65 12.23 2.35 14.26; F70 10.19 5.88 14.25; F71 8.15 2.35 14.26"}, {"state": "the surface with 1 CF₃COO on its Sr atom and 1 F fewer", "formula": "Sr₂₇C₂O₂F₅₆", "other_starts_relaxed_by_dft_lie_higher_by_eV": [0.0, 0.0, 0.0], "bonded_neighbours_Å": {"Sr21": "F43 2.45, F64 2.45, F69 2.46, F44 2.46, F62 2.49, F70 2.49, O87 2.61"}, "bonds_that_tie_it_to_the_surface_Å": {"Sr21": [2.45, 2.45, 2.46, 2.46, 2.49, 2.49]}, "ligands'_bonds_to_metal_atoms_Å": ["CF₃COO: O81–Sr19 2.64, C82–Sr19 3.05, F86–Sr24 2.87, O87–Sr19 2.86, O87–Sr21 2.61, O87–Sr24 2.65"], "rise_from_its_starting_place_Å": -0.02, "bader_charges_e": {"Sr21": 1.72, "O81": -1.23, "O87": -1.32, "sum over the ligands": -0.88}, "gap_eV": {"r²SCAN+rVV10": 5.77, "HSE06-D3(BJ)": 7.23}, "dipole_e_Å": -0.35}, {"state": "the surface with 2 CF₃COO on its Sr atom and 2 F fewer", "formula": "Sr₂₇C₄O₄F₅₈", "other_starts_relaxed_by_dft_lie_higher_by_eV": [0.07, 0.08, 0.09], "bonded_neighbours_Å": {"Sr21": "F69 2.42, F62 2.44, F43 2.45, F44 2.49, F64 2.50, O80 2.59, O87 2.62, O93 2.86, C88 3.04"}, "bonds_that_tie_it_to_the_surface_Å": {"Sr21": [2.42, 2.44, 2.45, 2.49, 2.5]}, "ligands'_bonds_to_metal_atoms_Å": ["CF₃COO: O80–Sr19 2.57, O80–Sr21 2.59, O80–Sr24 2.77, C81–Sr24 3.01, F85–Sr19 2.91, O86–Sr24 2.66", "CF₃COO: O87–Sr21 2.62, C88–Sr21 3.04, F91–Sr27 2.82, O93–Sr21 2.86, O93–Sr25 2.61, O93–Sr27 2.66"], "rise_from_its_starting_place_Å": 0.01, "bader_charges_e": {"Sr21": 1.71, "O80": -1.32, "O86": -1.23, "O87": -1.24, "O93": -1.32, "sum over the ligands": -1.75}, "gap_eV": {"r²SCAN+rVV10": 5.48, "HSE06-D3(BJ)": 6.93}, "band_edges_from_the_vacuum_eV": {"r²SCAN+rVV10": {"highest_filled": -7.79, "lowest_empty": -2.31}, "HSE06-D3(BJ)": {"highest_filled": -8.76, "lowest_empty": -1.83}}, "dipole_e_Å": -0.64, "positions_Å": "Sr19 6.03 3.59 13.44; Sr21 10.15 3.64 13.46; Sr24 8.18 -0.09 13.51; Sr25 14.31 3.55 13.43; Sr27 12.25 -0.10 13.45; F43 12.23 4.64 12.63; F44 10.18 3.54 10.97; F62 8.12 4.68 12.60; F64 10.23 1.25 12.71; F69 10.18 5.94 14.19; O80 8.09 2.49 14.52; C81 8.03 1.98 15.69; C82 7.45 2.97 16.74; F83 7.38 2.47 17.96; F84 8.12 4.12 16.76; F85 6.17 3.26 16.33; O86 8.28 0.83 16.00; O87 10.72 3.02 15.94; C88 11.70 2.32 15.72; C89 12.20 1.33 16.80; F90 13.45 1.62 17.16; F91 12.21 0.08 16.26; F92 11.44 1.30 17.88; O93 12.37 2.27 14.64"}, {"state": "CF₃COOH", "formula": "C₂HO₂F₃", "bonded_neighbours_Å": {"H1": "O2 0.97"}, "bader_charges_e": {"H1": 0.61, "O8": -1.18}}, {"state": "HF", "formula": "HF", "bonded_neighbours_Å": {"H1": "F2 0.92"}, "bader_charges_e": {"H1": 0.72, "F2": -0.72}}, {"state": "the surface without its Sr atom and 2 F", "formula": "Sr₂₆F₅₂", "other_starts_relaxed_by_dft_lie_higher_by_eV": [0.28, 0.48], "bonded_neighbours_Å": {"F62": "Sr20 2.35, Sr19 2.44, Sr18 2.46", "F42": "Sr26 2.36, Sr23 2.44, Sr8 2.46", "F43": "Sr21 2.41, Sr24 2.41, Sr9 2.51", "F44": "Sr9 2.38, Sr18 2.38, Sr8 2.38", "F68": "Sr19 2.34, Sr23 2.34", "Sr20": "F62 2.35, F50 2.39, F51 2.41, F69 2.43, F52 2.46, F65 2.49", "Sr26": "F42 2.36, F50 2.38, F53 2.41, F63 2.43, F56 2.46, F65 2.48", "Sr24": "F58 2.36, F61 2.40, F43 2.41, F67 2.44, F56 2.46, F64 2.47"}, "gap_eV": {"r²SCAN+rVV10": 5.98, "HSE06-D3(BJ)": 7.01}, "dipole_e_Å": 0.24, "positions_Å": "Sr20 8.00 7.05 13.36; Sr24 8.29 14.25 13.37; Sr26 6.03 10.44 13.36; F42 4.12 11.61 12.62; F43 6.28 15.40 12.67; F44 10.20 3.54 10.73; F62 8.04 4.81 12.62; F68 7.66 2.07 14.63"}, {"state": "Sr(CF₃COO)₂", "formula": "SrC₄O₄F₆", "bonded_neighbours_Å": {"Sr1": "O15 2.44, O8 2.45, O2 2.45, O9 2.46, C3 2.75, C10 2.75"}, "bader_charges_e": {"Sr1": 1.72, "O2": -1.27, "O8": -1.27, "O9": -1.27, "O15": -1.27}, "homo_lumo_gap_eV": {"r²SCAN+rVV10": 5.85, "HSE06-D3(BJ)": 6.62}, "positions_Å": "Sr1 9.87 8.54 10.38; O2 9.30 8.45 12.76; C3 8.18 7.95 12.47; C4 7.19 7.66 13.62; F5 6.18 8.54 13.57; F6 6.67 6.43 13.50; F7 7.76 7.75 14.81; O8 7.78 7.68 11.30; O9 10.77 10.00 8.63; C10 11.57 9.10 8.28; C11 12.56 9.39 7.13; F12 12.33 10.57 6.55; F13 12.48 8.44 6.19; F14 13.82 9.39 7.60; O15 11.66 7.96 8.81"}, {"state": "SrF₂", "formula": "SrF₂", "bonded_neighbours_Å": {"Sr1": "F3 2.11, F2 2.11"}, "bader_charges_e": {"Sr1": 1.68, "F3": -0.84}}]}, "run_times": ["r²SCAN+rVV10 relaxation in our DFT code, with the learned potential PET-MAD choosing the steps, 15 runs (78 to 93 atoms): 25 to 329 s each on 16 vCPUs (AMD EPYC, Intel Xeon).", "r²SCAN+rVV10 single point in our DFT code, with a search for lower electronic states, 15 runs (78 to 93 atoms): 33 to 162 s each on 16 vCPUs (AMD EPYC, Intel Xeon, Intel Xeon 6975P-C).", "search for low forms with the learned potential PET-MAD and D3(BJ), 7 runs (78 to 93 atoms): 1,191 to 2,869 s each on 16 vCPUs (AMD EPYC, Intel Xeon).", "search for low forms with the learned potential PET-MAD and D3(BJ) (81 atoms): 1,567 s on 32 vCPUs (AMD EPYC).", "rev-vdW-DF2 single point in our DFT code, with a search for lower electronic states, 5 runs (78 to 93 atoms): 29 to 85 s each on 16 vCPUs (AMD EPYC, Intel Xeon, Intel Xeon 6975P-C).", "RPBE single point in our DFT code, with a search for lower electronic states, 5 runs (78 to 93 atoms): 20 to 60 s each on 16 vCPUs (AMD EPYC, Intel Xeon 6975P-C, Intel Xeon Platinum 8488C).", "HSE06-D3(BJ) single point in our DFT code, with a search for lower electronic states, 3 runs (78 to 81 atoms): 13 to 14 s each on one H200.", "ωB97M-V single point in our DFT code, with a search for lower electronic states, 2 runs (78 to 81 atoms): 20 to 23 s each on one H200.", "HSE06-D3(BJ) single point in our DFT code, with a search for lower electronic states, 2 runs (87 to 93 atoms): 14 to 17 s each on one H100.", "ωB97M-V single point in our DFT code, with a search for lower electronic states, 3 runs (78 to 93 atoms): 22 to 30 s each on one H100.", "search for a molecule's low forms with the learned potential OrbMol-v2, 4 runs (2 to 15 atoms): 8 to 41 s each on 8 vCPUs (AMD EPYC).", "r²SCAN+rVV10 relaxation of a molecule in our DFT code, with the learned potential OrbMol-v2 choosing the steps, 4 runs (2 to 15 atoms): 12 to 32 s each on 16 vCPUs (AMD EPYC).", "r²SCAN+rVV10 single point of a molecule in our DFT code, with a search for lower electronic states, 3 runs (2 to 8 atoms): 29 to 38 s each on 8 vCPUs (AMD EPYC).", "rev-vdW-DF2 single point of a molecule in our DFT code, with a search for lower electronic states, 3 runs (2 to 8 atoms): 18 to 27 s each on 8 vCPUs (AMD EPYC).", "RPBE single point of a molecule in our DFT code, with a search for lower electronic states, 3 runs (2 to 8 atoms): 9 to 14 s each on 8 vCPUs (AMD EPYC).", "HSE06-D3(BJ) single point of a molecule in our DFT code, with a search for lower electronic states (8 atoms): 15 s on one H200.", "ωB97M-V single point of a molecule in our DFT code, with a search for lower electronic states (8 atoms): 19 s on one H200.", "HSE06-D3(BJ) single point of a molecule in our DFT code, with a search for lower electronic states, 2 runs (2 to 3 atoms): 19 to 25 s each on 8 vCPUs (AMD EPYC).", "ωB97M-V single point of a molecule in our DFT code, with a search for lower electronic states, 2 runs (2 to 3 atoms): 66 to 75 s each on 8 vCPUs (AMD EPYC).", "r²SCAN+rVV10 single point of a molecule in our DFT code, with a search for lower electronic states (15 atoms): 58 s on 16 vCPUs (Intel Xeon).", "rev-vdW-DF2 single point of a molecule in our DFT code, with a search for lower electronic states (15 atoms): 40 s on 16 vCPUs (AMD EPYC).", "RPBE single point of a molecule in our DFT code, with a search for lower electronic states (15 atoms): 19 s on 16 vCPUs (AMD EPYC).", "HSE06-D3(BJ) single point of a molecule in our DFT code, with a search for lower electronic states (15 atoms): 12 s on one H100.", "ωB97M-V single point of a molecule in our DFT code, with a search for lower electronic states (15 atoms): 27 s on one H100.", "r²SCAN+rVV10 single point of the bulk crystal in our DFT code, with a search for lower electronic states (3 atoms): 4 s on 16 vCPUs (AMD EPYC).", "rev-vdW-DF2 single point of the bulk crystal in our DFT code, with a search for lower electronic states (3 atoms): 4 s on 16 vCPUs (AMD EPYC).", "RPBE single point of the bulk crystal in our DFT code, with a search for lower electronic states (3 atoms): 3 s on 16 vCPUs (AMD EPYC).", "HSE06-D3(BJ) single point of the bulk crystal in our DFT code, with a search for lower electronic states (3 atoms): 30 s on 16 vCPUs (AMD EPYC).", "ωB97M-V single point of the bulk crystal in our DFT code, with a search for lower electronic states (3 atoms): 18 s on one H200."]}